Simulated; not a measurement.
{"material": "A free film of wurtzite (P6₃mc) ZnO with (10-10) faces, 4 layers of cations thick, at its crystal's own lattice, bare", "series": ["A free film of wurtzite (P6₃mc) ZnO with (10-10) faces, at its crystal's own lattice, bare. What changes is the thickness.", "A free film of a compound in the phase wurtzite (P6₃mc) with (10-10) faces, 4 layers of cations thick, at its crystal's own lattice, bare. What changes is the compound."], "method": "Plane-wave PAW DFT in VASP 6.6.1, with static nuclei and a 600 eV cutoff, on a neutral periodic film of Zn8O8 with 14 Å of vacuum and a dipole correction. It was cut from the crystal's r²SCAN+rVV10 structure (indexed on a cell of 3.231, 3.231 and 5.200 Å at 90.0°, 90.0° and 120.0°), with a face of 3.231 × 5.200 Å at 90.0°. Energies are on a 3×3 k-mesh that is shifted off Γ. Levels are on a 6×4 one with Γ, which can miss a band's edge, and so are HSE06's energies, as differences from r²SCAN+rVV10's. One-shot HSE06 is HSE06's energy and levels on r²SCAN+rVV10's orbitals, without self-consistency. There is no vibrational energy, substrate or electrode. The learned potential PET-MAD, with an electrostatic term of ours, relaxed 240 arrangements of a face on 2 cuts of the crystal, with the inside held, and then 33 whole films. With its steps, r²SCAN+rVV10 relaxed 1 structure. No larger cell was searched, and no other phase unless the film fell into it. Every atom was free, with no symmetry. The other functionals' values are single points on that structure and on its crystal's. By our own marks, a film keeps its phase if at most a twentieth of its middle layers' bonds break, as few are new, and as vectors they lie within 0.28 Å of the crystal's on average. A bond that moves by over 1.2 Å counts as broken.", "known_errors": ["r²SCAN+rVV10's bare surface energies, as means over Wulff shapes, against 17 measured on oxides, nearly all by calorimetry on powders: 28% off on average (our mark is 25%), and 7 are too large in size; the changes between them are 79% off (mark 50%), and 37 of 49 go the right way. This missed our marks. The measurements disagree too: monoclinic ZrO2 has 3.45 J/m² by its heat of solution (Radha et al., 2009), and 1.93 by that of adsorbing water (Drazin and Castro, 2015).", "r²SCAN+rVV10's shifts of the outer atoms, against 18 from diffraction on TiO2, Al2O3, MgO and ZnO: 64% off on average (our mark is 40%), and 12 are too large in size; 16 of 18 have the right sign. This missed our marks.", "The crystals' ionisation energies in HSE06, one-shot or self-consistent, against 9 from photoemission on oxides and GaN: 7% off on average (our mark is 10%), and 3 are too large in size; the changes between them are 71% off (mark 50%), and 24 of 27 go the right way. This missed our marks.", "A search with twice the effort, from another seed, found a lower form, by over 0.02 J/m², in 0 of 40 bare films that keep their phase. The largest gain was 0.00 J/m², or 0% of their mean surface energy.", "The records give the forms so found, but a film with no such start may have missed as much.", "In PBEsol, Quantum ESPRESSO's energies for each area differ from VASP's by 1.1% on average, in 82 of our bare films.", "On average over the 27 of our bare ZnO films that had both, one-shot HSE06 differs from self-consistent HSE06 by 0.4% in the energy for each area, +0.32 eV (+5.0%) in the ionisation energy and +0.09 eV (+3.4%) in the gap."], "thickness_at_the_crystal's_density_nm": 1.12, "r²SCAN+rVV10_phase": "Of the 24 bonds that its middle has as cut, it has broken 0, and it has made 0 new. As vectors they lie 0.12 Å from the crystal's. The coordination there is 4.0. So it keeps its phase.", "energies": {"about": "The film's energy over that of its crystal, for the area of its two faces, so it's their mean.", "surface_energy_J_per_m2": {"r²SCAN+rVV10": 1.289, "r²SCAN": 1.116, "PBEsol": 0.998, "LDA": 1.129, "one-shot HSE06": 1.008, "HSE06": 1.006, "spread_as_percent_of_the_main_value": 23}, "the_compound's_usual_phase": "wurtzite (P6₃mc)", "the_film's_energy_over_that_phase's_crystal_meV_per_cation": {"r²SCAN+rVV10": 337.8, "r²SCAN": 292.5, "PBEsol": 261.6, "LDA": 296.1, "one-shot HSE06": 264.2, "HSE06": 263.8}}, "r²SCAN+rVV10_stress": {"about": "The film's stress beyond its crystal's, as the mean of its two faces. It's positive where a face would shrink, and x is along the cell's first axis.", "surface_stress_N_per_m": {"xx": -1.59, "yy": -1.25, "xy": 0.0}}, "r²SCAN+rVV10_polarisation": {"cations'_mean_shift_against_the_anions_along_x_y_and_the_normal_A": {"in_the_crystal": [0.0, 0.624, 0.0], "in_the_film's_middle": [0.0, 0.632, 0.0]}, "about_that_shift": "The film's is the crystal's, plus the mean change in each middle cation's offset from the centre of the 5 anions that are its nearest in the unstrained crystal.", "that_shift_in_the_middle_along_the_crystal's_as_percent_of_it": 101}, "levels_eV": {"the_top's_vacuum_over_the_bottom's": {"r²SCAN+rVV10": -0.01, "r²SCAN": -0.01, "PBEsol": -0.01, "LDA": -0.01, "HSE06": -0.01}, "about_the_edges": "Against the vacuum beside each face. The film's own edges are its last filled and first empty levels, wherever in the film they lie. The crystal's edges are those of the bulk, placed by the mean potential at the middle layers' cations, so they leave out surface states and confinement.", "the_film's_own_edges": {"r²SCAN+rVV10": {"top": {"ionisation_energy": 5.91, "electron_affinity": 4.68}, "bottom": {"ionisation_energy": 5.92, "electron_affinity": 4.68}, "gap": 1.24}, "one-shot HSE06": {"top": {"ionisation_energy": 7.0, "electron_affinity": 4.42}, "bottom": {"ionisation_energy": 7.0, "electron_affinity": 4.43}, "gap": 2.57}, "HSE06": {"top": {"ionisation_energy": 6.7, "electron_affinity": 4.2}, "bottom": {"ionisation_energy": 6.71, "electron_affinity": 4.21}, "gap": 2.5}}, "the_crystal's_edges": {"r²SCAN+rVV10": {"top": {"ionisation_energy": 6.31, "electron_affinity": 5.13}, "bottom": {"ionisation_energy": 6.32, "electron_affinity": 5.13}, "gap": 1.19}, "one-shot HSE06": {"top": {"ionisation_energy": 7.37, "electron_affinity": 4.79}, "bottom": {"ionisation_energy": 7.38, "electron_affinity": 4.8}, "gap": 2.58}, "HSE06": {"top": {"ionisation_energy": 7.11, "electron_affinity": 4.59}, "bottom": {"ionisation_energy": 7.12, "electron_affinity": 4.6}, "gap": 2.52}}}, "r²SCAN+rVV10_structure": {"about": "Coordinations are Hoppe's effective ones, with their weighted bond lengths. An anion's charge is Bader's, with its hydrogens'. A face's anions are those down to 1.2 Å under its outer layer of cations.", "space_group_within_0.05_A": "Pmc2_1", "its_cut_leaves_two_like_faces": true, "the_crystal": {"coordination": 4.0, "bond_A": 1.969, "bader_charge_e": 1.27, "anions": ["2 O on 4 cations at 1.97 Å, -1.27 e"]}, "layers_of_cations_from_the_top": {"coordination": [3.4, 4.0, 4.0, 3.4], "bond_A": [1.922, 1.968, 1.968, 1.922], "bader_charge_e": [1.24, 1.26, 1.26, 1.24]}, "spacings_between_them_A": [2.697, 2.768, 2.697], "their_changes_from_the_crystal's_percent": [-3.6, -1.1, -3.6], "each_face's_anions_and_any_foreign_ones_inside": {"top": ["1 O on 3 cations at 1.89 Å, -1.22 e", "1 O on 4 cations at 1.95 Å, -1.25 e"], "bottom": ["1 O on 3 cations at 1.89 Å, -1.22 e", "1 O on 4 cations at 1.95 Å, -1.25 e"]}, "cell_A": [[3.231, 0.0, 0.0], [0.0, 5.2, 0.0], [0.0, 0.0, 23.3]], "fractional_positions": {"O": "0.9988 0.8792 0.7001; 0.4995 0.3735 0.6587; 0.4993 0.8740 0.5814; 0.9996 0.3727 0.5387; 0.9993 0.8728 0.4614; 0.4995 0.3743 0.4186; 0.4991 0.8745 0.3413; 0.9991 0.3804 0.2999", "Zn": "0.9996 0.5310 0.6852; 0.4988 0.9956 0.6651; 0.4996 0.4972 0.5765; 0.9993 0.9927 0.5423; 0.9995 0.4929 0.4577; 0.4993 0.9974 0.4235; 0.4990 0.4965 0.3349; 0.9991 0.0322 0.3148"}}, "run_times": ["a crystal's r²SCAN+rVV10 relaxation in VASP, with steps from PET-MAD (4 atoms): 283 s on 8 vCPUs (AMD EPYC).", "a search of the faces with the learned potential PET-MAD, 3 runs (16 atoms): 54 to 84 s each on 16 vCPUs (AMD EPYC, Intel Xeon).", "a film's r²SCAN+rVV10 relaxation in VASP, with steps from PET-MAD (16 atoms): 302 s on 16 vCPUs (Intel Xeon).", "relaxations with the learned potential PET-MAD (16 atoms): 16 s on 8 vCPUs (AMD EPYC).", "a film's single points in VASP, in r²SCAN+rVV10, r²SCAN, PBEsol and the LDA, with Bader's charges by critic2 (16 atoms): 365 s on 16 vCPUs (AMD EPYC).", "a film's one-shot HSE06 single point in VASP, after one in r²SCAN+rVV10 (16 atoms): 304 s on 16 vCPUs (Intel Xeon).", "a film's HSE06 single point in VASP, after one in r²SCAN+rVV10 (16 atoms): 2,852 s on 32 vCPUs (AMD EPYC).", "a crystal's single points in VASP, in r²SCAN+rVV10, r²SCAN, PBEsol and the LDA, with Bader's charges by critic2, 2 runs (4 atoms): 141 to 258 s each on 8 vCPUs (AMD EPYC).", "a crystal's one-shot HSE06 single point in VASP, after one in r²SCAN+rVV10, 2 runs (4 atoms): 348 to 370 s each on 8 vCPUs (AMD EPYC).", "a crystal's HSE06 single point in VASP, after one in r²SCAN+rVV10, 2 runs (4 atoms): 1,445 to 2,383 s each on 32 vCPUs (AMD EPYC, Intel Xeon)."]}